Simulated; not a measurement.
{"formula": "Rb2NaRh3F12", "space_group": "R-3m", "property": "refractive index and optical absorption", "method": {"name": "r²SCAN by independent particles, moved to HSE06's gap, without excitons, local fields, phonons or spin–orbit coupling", "program": "dft"}, "notes": ["If this gap lies between the filled and the empty d levels of Rh, excitations within that shell can absorb light far below it.", "The onsets share the error of HSE06's gap. In our tests on 13 compounds of Ru, Rh or Os without moments, to which it gave under 2.3 eV, HSE06's gap was always wider than the measured one, by 0.35 eV on average.", "Coordinates of k are in the reciprocal axes of the conventional cell.", "The remaining notes are on the crystal's structure and ground state.", "In our tests on compounds of Rh, Ir, Pd, Pt or Au with oxygen or a halogen, the gap in r²SCAN was typically 30 to 50% narrower than HSE06's, which may itself be too wide."], "caution": "Some of these results are doubtful; see the notes after them.", "values": {"refractive_index_at_long_wavelengths": 1.64, "electronic_permittivity": 2.71, "refractive_index_at_589_nm": 1.69, "refractive_index_at_589_nm_by_polarisation": {"across c": 1.71, "along c": 1.63}, "birefringence_at_long_wavelengths": 0.057, "birefringence_at_589_nm": 0.086, "abbe_number": 20, "onset_of_direct_absorption_at_1_per_μm_eV": 3.45, "onset_above_band_gap_eV": 0.06, "onset_of_direct_absorption_at_10_per_μm_eV": 4.21, "direct_absorption_at_589_nm_per_μm": 0, "efficiency_of_an_ideal_solar_cell_0.5_μm_thick_by_direct_absorption_percent": 1.4}, "structure": {"cell": {"a": 7.334, "c": 18.503}, "sites": [["Rb", "6c", 0, 0, 0.3686], ["Na", "3a", 0, 0, 0], ["Rh", "9d", 0.5, 0, 0.5], ["F", "18h", 0.1383, 0.8617, 0.1816], ["F", "18h", 0.153, 0.847, 0.9389]], "relaxed_in": "r²SCAN", "starting_structure": "a calculated one from the Alexandria database"}, "ground_state": {"method": "r²SCAN", "program": "dft", "energy_above_hull_meV_per_atom": 31, "magnetic_order": "none"}, "notes_on_the_results": {"notes": ["The shift to HSE06's gap, of 1.83 eV, is probably set by d or f levels. It would then be false for the other transitions, and this spectrum far from the real one.", "Every transition is moved up by 1.83 eV, which makes the least direct gap 3.40 eV, as in HSE06. That is also its band gap, to within 0.02 eV.", "The transition across r²SCAN's least direct gap, at the zone-boundary point k = (0, 0, 1.5), is forbidden or nearly so: its Kane energy 2|p|²/m is under 0.01 eV. No transition at that point up to 3.0 eV higher has a mean Kane energy of 1 eV.", "Some polarisation reaches 1 per μm at 3.44 eV, and at 4.44 eV all of them do, a spread of 1.00 eV. By axis, it is first reached at 3.44 eV across c and 4.44 eV along c.", "Up to 10 eV, the mean ε₂, smoothed by 0.1 eV, has peaks of 2.5 at 4.4 eV and 3.5 at 8.6 eV.", "The shift exceeds the gap that it corrects, so the strength of the absorption near the edge is uncertain.", "Spin–orbit coupling, which is left out, narrows the least direct gap by 0.16 eV, and may move the onsets by as much."], "on_the_method": {"known_error": "In our test on pyrite, in which so large a shift was set by d levels, this method put the edge of absorption over 1 eV too high."}}, "run_times": {"this_property": ["HSE06 single point with band energies (18 atoms, 3×3×3 k-mesh, bands at 3 k-points): 28 s on 16 vCPUs (Intel Xeon).", "r²SCAN single point with independent-particle optics (18 atoms, 4×4×4 k-mesh, 156 bands, k·p interpolation between the k-points): 74 s on 4 vCPUs (Intel Xeon).", "r²SCAN single point with independent-particle optics (18 atoms, 4×4×4 k-mesh, 1 k-point for the optics, 42 empty bands): 27 s on 4 vCPUs (Intel Xeon).", "Together these used 14 vCPU-minutes."]}}